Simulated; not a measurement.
{"film": "amorphous In–Ga oxide (In:Ga = 2:1)", "defect": "one added H", "method": "Plane-wave PAW DFT in VASP 6.6.1, with the potentials In_d, Ga_d_GW, Zn, O and H, at 450 eV, in a periodic amorphous cell of about 72 metal atoms, made self-consistent at the one k-point (¼, ¼, ¼). Each run begins with a rough one in PBEsol, which in a charged cell gives a BRMIX warning, as it starts from neutral atoms. Every run is a single point at a structure that r²SCAN relaxed in our DFT code, in a cell that a learned potential had quenched. A defect's structure is a minimum from a search about one site. It needn't be the lowest there, nor its charge the stable one. The cell has one defect for about 100 O, and a uniform background cancels any charge. Its O are matched to the perfect film's by the least movement, which also names any vacant site, and a distance from the defect is from the nearest of that site and its H. r²SCAN and LAK are meta-GGAs, and HSE06 is a screened hybrid. A quadrupole coupling, as NMR sees it, is C_Q = eQV_zz/h, where V_zz is the largest principal value in size of the electric field gradient at the nucleus, with the atoms at rest and no spin. η is that tensor's asymmetry, from 0 to 1, and near 1 the sign of C_Q means little. Q is 2.85783 for ²H, −25.58 for ¹⁷O, 772 for ¹¹⁵In, 107 for ⁷¹Ga and 122 for ⁶⁷Zn, in mb (Pyykkö, Mol. Phys. 116, 1328, 2018), the last good to 8%. The cores are frozen, so their polarisation is left out. The atoms described are any H, any hydroxyl's O, the nearest metal to any H on metal and, where electrons are trapped, the nearby metal or pair of metals whose spheres gain most s electrons in r²SCAN. Beside an H, those must also match the metals that hold the electrons in our DFT code. If that leaves no O or no metal, the most changed one is added, which is that within 4 Å whose 1s level the defect moves most, up or down. In, Ga and Zn count as bonded to O within 2.65, 2.35 and 2.5 Å, and to H within 2.45, 2.2 and 2.25, and H to O within 1.3.", "film's_making": "The film is modelled by 8 cubic, periodic and stoichiometric cells of 180 atoms, with no surface and no hydrogen of their own. A learned potential cooled each from a melt, at 10 K/ps from 1,900 to 700 K, at no pressure. r²SCAN relaxed the cells to zero pressure, though a cube keeps a shear stress of about 1 GPa, and aged them: it put a vacancy (neutral, and +2) or a proton at each O, or a hydride beside each metal atom, relaxed, undid that and relaxed again, and kept any form that was over 0.04 eV lower with no O–O or metal–metal bond. A wider search can still find lower ones. A sputtered or ALD film isn't made so, and its structure may differ.", "known_errors": "Against PySCF's r²SCAN with all electrons in 11 small molecules, the gradients at In, Ga and Zn were on average 10 to 12% too small with the usual potentials, and 2 to 4% with semicore ones, which free the next s and p shells. With either they were about 4% too small at O, and 3% too large at H. In four cells of amorphous InGaZnO₄, semicore potentials raised In's by 10%, Ga's by 9% and Zn's by 4%. No value here is corrected for that. In five defects' cells with the usual potentials, a cutoff of 600 eV or four k-points moved an element's in r²SCAN by under 1% on average. No larger cell was tried, and no second code has repeated a film.", "lab_check": "Against seven measured couplings of Zn, Ga and O in crystalline oxides and hydroxides, r²SCAN's median miss was 20%, which misses our bar of 15%, LAK's 20% and HSE06's 18%. r²SCAN's were 20 to 26% too small at three Ga, 43% at the one Zn, and up to 17% too large at three O. With semicore potentials, which we tried afterwards, its median miss was 18%. We found none at In or H, or in a film.", "series": "Quadrupole couplings: added H atoms in amorphous In–Ga oxide (In:Ga = 2:1)", "cell": {"name": "cell 8, site 146", "atoms_with_no_defect": "In48 Ga24 O108", "side_Å": 13.11, "film's_density_g/cm³": 6.44}, "charge": "−1", "hydrogen_is": "H on metal", "atoms_within_4_Å_of_the_defect_or_described_below,_by_their_numbers_in_this_cell,_xyz_in_Å": "H 180: 0.00 0.00 0.00; In 36: 0.42 1.29 -1.16; In 41: -1.51 -0.17 1.18; O 84: -2.18 -1.01 -0.64; O 149: 2.26 -1.08 -0.05; O 146: 0.93 0.04 2.34; O 173: -0.60 -2.09 1.53; O 164: -1.24 2.41 -0.41; In 5: 1.09 -2.67 0.26; O 97: 1.94 2.20 0.03; In 30: 2.71 0.57 1.18; O 126: -1.37 1.76 2.18; O 131: 1.75 0.27 -2.58; O 152: -0.97 1.23 -2.86; O 143: 0.22 -3.06 -1.64; Ga 59: 3.24 -0.72 -1.65; In 0: -1.86 -2.82 -1.69; Ga 54: -0.97 3.51 1.02; In 9: 0.53 -1.80 3.36; In 37: 0.47 1.66 3.52; In 35: 0.96 -1.80 -3.40; In 33: -2.79 2.25 -1.75", "about_this_form": ["This form came from a search for H on metal, which usually isn't the lowest at this charge: in r²SCAN a hydroxyl beside a metal–metal bond is often lower."], "nuclei": [{"nucleus": "²H of atom 180", "is": "an H on metal", "neighbours_(and_how_many_O_each_metal_has)": "In at 1.78 Å (5 O), In at 1.93 Å (4 O); nearest O at 2.48 and 2.51 Å", "C_Q_MHz": {"r²SCAN": 0.069, "LAK": 0.072, "HSE06": 0.071}, "η": {"r²SCAN": 0.3, "LAK": 0.3, "HSE06": 0.3}}, {"nucleus": "¹⁷O of atom 149", "is": "the most changed O within 4 Å", "neighbours_(and_how_many_O_each_metal_has)": "Ga at 1.91 Å (5 O), In at 2.00 Å (5 O), In at 2.11 Å (6 O)", "from_the_defect_Å": 2.51, "in_the_perfect_film": "In at 2.13 Å (5 O), Ga at 2.13 Å (5 O), In at 2.18 Å (6 O), In at 2.19 Å (6 O)", "moved_from_there_Å": 0.93, "in_the_perfect_film_in_r²SCAN": {"C_Q_MHz": 3.3, "η": 0.91}, "C_Q_MHz": {"r²SCAN": -4.55, "LAK": -4.25, "HSE06": 4.8}, "η": {"r²SCAN": 0.99, "LAK": 0.97, "HSE06": 0.99}}, {"nucleus": "¹¹⁵In of atom 36", "is": "the nearest metal to an H on metal", "neighbours": "O at 2.14, 2.14, 2.19, 2.20 and 2.39 Å; H at 1.78 Å; nearest metal In at 2.97 Å", "from_the_defect_Å": 1.78, "in_the_perfect_film": "O at 2.13, 2.13, 2.16, 2.19, 2.25 and 2.43 Å; nearest metal In at 2.98 Å", "moved_from_there_Å": 0.18, "in_the_perfect_film_in_r²SCAN": {"C_Q_MHz": 247, "η": 0.29}, "C_Q_MHz": {"r²SCAN": -88, "LAK": -90, "HSE06": -92}, "η": {"r²SCAN": 0.55, "LAK": 0.51, "HSE06": 0.56}}], "other_atoms_within_4_Å": {"columns": "the atom (and its neighbours), its distance from the defect in Å, C_Q in MHz in the perfect film in r²SCAN, the same here in r²SCAN, LAK and HSE06, and η here in r²SCAN", "rows": ["In 41 (4 O and 1 H, was 6 O) 1.93 -250 -191 -188 -202 0.41", "O 84 (In3) 2.48 -4.84 4.72 4.33 5.02 0.83", "O 146 (In3, was In4) 2.52 -0.82 2.97 2.77 3.15 0.43", "O 173 (In4) 2.65 -1.98 -2.08 -2.03 -2.16 0.34", "O 164 (In2Ga, was In3Ga) 2.74 4.65 5.64 5.30 5.83 0.55", "In 5 (5 O) 2.89 272 -335 -332 -354 0.92", "O 97 (In4) 2.93 1.91 -1.67 -1.51 1.81 0.94", "In 30 (6 O) 3.02 -241 175 172 183 0.67", "O 126 (In3Ga) 3.12 -2.43 -2.70 -2.56 -2.83 0.68", "O 131 (In3Ga, was In4Ga) 3.13 1.73 1.96 1.83 2.08 0.80", "O 152 (In4) 3.26 3.07 3.38 3.11 3.63 0.12", "O 143 (In4) 3.48 1.52 1.61 1.53 1.70 0.60", "Ga 59 (5 O) 3.71 -23.1 23.9 24.2 24.4 0.85", "In 0 (6 O) 3.78 -199 -148 -147 -156 0.66", "Ga 54 (5 O) 3.78 -10.4 -18.5 -18.7 -19.2 0.38", "In 9 (6 O) 3.85 215 190 188 201 0.20", "In 37 (7 O) 3.92 -248 -266 -265 -281 0.78", "In 35 (6 O) 3.97 187 247 245 259 0.60", "In 33 (6 O) 3.99 175 -232 -231 -245 0.48"]}, "run_times": ["r²SCAN ground state, with core levels and field gradients, in VASP, 2 runs (180 to 181 atoms): 640 to 670 s each on 16 vCPUs (AMD EPYC, Intel Xeon).", "LAK ground state, with core levels and field gradients, in VASP (181 atoms): 972 s on 16 vCPUs (Intel Xeon).", "HSE06 ground state, with core levels and field gradients, in VASP (181 atoms): 3,727 s on 16 vCPUs (Intel Xeon)."]}